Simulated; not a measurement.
{"formula": "K2Po", "space_group": "Fm-3m", "property": "relaxed structure and formation energy", "method": {"name": "r²SCAN+rVV10", "program": "our DFT code", "known_error": "On compounds with a large volume per atom in our tests, it missed measured formation enthalpies by 0.06 eV per atom and volumes by 1.7% on average."}, "notes": ["A learned potential took the relaxation's first steps, and DFT finished it. No distortion of lower symmetry was looked for, except any that an order of spins or orbitals brings, so the crystal may be unstable against one.", "The values with spin–orbit coupling rest on a further run, with no atom moved. All the others leave it out. In our tests on six compounds, our DFT code and VASP differed by 0.01 eV per atom on average in the coupling's effect on the formation energy.", "The hull is built from a list of measured and predicted phases of these elements, in the same method. Most of those were relaxed by a learned potential and then loosely by DFT, which in a few left the potential's cell as it was.", "Without spin–orbit coupling, which lowers free atoms of Tl, Pb, Bi and Po, the cohesive energy is too high.", "The density takes Po's mass number as 209.", "Nearly all the compounds of Po from which the hull is built are copies of like elements' compounds, so a missing competing phase is likelier than usual.", "Polonium has no stable isotope, so this crystal is radioactive.", "Without spin–orbit coupling, the gap in r²SCAN+rVV10 of a compound of Pb, Bi or Po can be far wider than the real one, as it is in PbTe and Bi₂Te₃.", "With spin–orbit coupling a gap in r²SCAN+rVV10 is usually too narrow, so it needn't be nearer the real one than the gap without."], "structure": {"cell": {"a": 8.295}, "sites": [["K", "8c", 0.25, 0.25, 0.25], ["Po", "4a", 0, 0, 0]], "relaxed_in": "r²SCAN+rVV10", "before_relaxation": {"source": "a guess, made by putting other elements into another crystal's structure, with its cell estimated from like compounds, by learned potentials and a fit to DFT's volumes", "space_group": "Fm-3m", "cell": {"a": 8.323}, "sites": [["K", "8c", 0.25, 0.25, 0.25], ["Po", "4a", 0, 0, 0]]}}, "values": {"formation_energy_eV_per_atom": -1.065, "energy_above_hull_meV_per_atom": 5, "cohesive_energy_eV_per_atom": 2.49, "band_gap_eV": 2.0, "gap_is_direct": false, "least_direct_gap_eV": 2.05, "density_g_per_cm3": 3.34, "volume_Å3_per_atom": 47.56, "magnetic_order": "none", "formation_energy_with_spin_orbit_eV_per_atom": -0.997, "band_gap_with_spin_orbit_eV": 1.43, "least_direct_gap_with_spin_orbit_eV": 1.49, "dimensions_of_bonding": 3, "is_polar": false, "nearest_neighbours_Å": {"K–Po": 3.59}, "neighbours": {"K": "4 Po at 3.59 Å and 6 K at 4.15 Å", "Po": "8 K at 3.59 Å [cube]"}, "lowest_mixture_of_other_formulas": [{"formula": "K5Po3", "space_group": "I4/mcm", "share_of_atoms": 0.533, "formation_energy_eV_per_atom": -1.041, "structure_is_by_analogy": true}, {"formula": "K5Po2", "space_group": "R-3m", "share_of_atoms": 0.467, "formation_energy_eV_per_atom": -0.854, "structure_is_by_analogy": true}], "energy_above_that_mixture_meV_per_atom": -111}, "notes_on_the_results": {"notes": ["The formation energy is relative to bcc K and simple cubic Po.", "The crystal lies 5 meV per atom above another structure of this formula, one built by analogy with a form of Rb₂Te, in space group Pnma. That structure has a formation energy of −1.070 eV per atom and 43.1 Å³ per atom, and is listed with 12 atoms in its primitive cell. On its own mesh of k-points, that structure's gap is 1.7 eV in r²SCAN+rVV10.", "The relaxed crystal is itself among the listed phases, one built by analogy with a form of K₂Te.", "No moments survive from a start with parallel spins.", "The band gap is indirect, from L to Γ. The least direct gap lies at Γ."]}, "run_times": {"relaxation_and_ground_state": ["The learned potential PET-MAD, first guess at the structure, which DFT may not use (3 atoms): 7 s on 4 vCPUs (AMD EPYC).", "Our DFT code, r²SCAN+rVV10 single point, 2 runs (3 atoms, 4×4×4 k-mesh): 6 s and 16 s (spin-polarised) on 4 vCPUs (Intel Xeon).", "Our DFT code, r²SCAN+rVV10 relaxation, 2 runs (3 atoms): 19 s (7×7×7 k-mesh, 2 steps) and 50 s (4×4×4 k-mesh, 9 steps) on 4 vCPUs (Intel Xeon).", "Our DFT code, r²SCAN+rVV10 single point with band energies, 2 runs (3 atoms, 4×4×4 k-mesh): 7 s (bands at 12 k-points) and 10 s (bands at 33 k-points) on 4 vCPUs (Intel Xeon).", "Our DFT code, r²SCAN+rVV10+SOC single point with band energies (3 atoms, 4×4×4 k-mesh, bands at 7 k-points): 28 s on 4 vCPUs (Intel Xeon).", "Our DFT code, r²SCAN+rVV10+SOC single point with band energies (3 atoms, 4×4×4 k-mesh, with a search for the band edges over many further k-points): 16 s on 16 vCPUs (Intel Xeon).", "Together these used 14 vCPU-minutes."]}}